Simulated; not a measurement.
{"material": "amorphous TiO₂", "defect": "Nb in place of Ti", "method": "These results are calculated by density functional theory, in the hybrid HSE06 unless a key names another functional. The film is modelled by 6 periodic cells, with no surface, which were chosen from 8 for a low energy and a wide gap. First the learned potential PET-MAD-S 1.6 quenched them from the melt at about 50 K/ps, with springs to keep hot anions from pairing. r²SCAN then aged each by keeping whichever of over 100 local disturbances lowered it, and r²SCAN+rVV10 relaxed it to zero stress. Plain r²SCAN then relaxed its atoms once more. Each site is a random Ti atom of a cell. The film only relaxes about the defect, and isn't melted or annealed with it, so an impurity that was there during growth may be bonded otherwise. Our plane-wave PAW DFT code relaxed each charge at fixed volume and spin, first in r²SCAN (500 eV) from distorted starts and from the neighbouring charges' structures, and then in HSE06 (450 eV) from the best of those, at Γ. Spin–orbit coupling and zero-point motion are left out. Charged cells have Kumagai and Oba's correction, and vertical levels that of Gake et al., both in our own code, with the film's dielectric constants from perturbation theory in r²SCAN, at Γ in one to three of its cells.", "known_error": "In our tests, mostly on vacancies, H and main-group guests in oxides and nitrides, a site's thermodynamic level in HSE06 moved by 0.05 eV in VASP at the same structures (root mean square), by 0.2 in a cell four times as large, and by 0.2 with 60% more starts, which moved a mean of six sites by 0.1. Most hardly moved, and a few by 1 eV or more. Those starts moved HSE06's vertical levels by 0.4 eV, and formation energies in both HSE06 and r²SCAN by 0.2, apart from two sites in Si₃N₄. Where we compared them, HSE06's gaps of such cells lay from about 1.5 eV under measured ones (SiO₂ and AlN) to about 1 over (Nb₂O₅), so whether a level near an edge is in a real film's gap isn't settled.", "check_against_measurements": "In HSE06, eleven vertical levels in amorphous oxides were 0.9 eV from measured absorption, photoemission and detrapping energies (root mean square), which misses our bar of 0.6, though an absorption also has the attraction that these leave out. The error in a change was 1.2 eV, against 2.1 for predicting none. HSE06's thermodynamic levels in two silicate glasses failed against redox potentials in melts: under 80% of pairs were in order, and changes were worse than predicting none. A melt compensates each charge and these cells don't, and the errors follow the defect's charge, by about 1 eV for each unit.", "definitions": "A level is the Fermi level at which two relaxed charges are equal in energy, whatever barrier lies between them. A vertical level keeps the atoms of its first charge, and has no attraction between electron and hole. Each method's edges are its own highest filled and lowest empty levels of the same cell with nothing added. They can be tail states, and they and the film's own traps can lie on the miscoordinated atoms that a fast quench leaves. U is the level at which a charge gains an electron less that at which it loses one. It is given only at sites where every carrier is on or beside the defect, and the spin on the Nb changes in both steps with no bond between anions made or broken, so its mean needn't be the difference of the mean levels. A carrier counts as spread if under about half of it lies in a sphere of 15 atoms' volume. So small a cell can't hold a shallow, hydrogen-like state. A state with no unpaired electron is spin-restricted. Each method has its own state of each charge, which is the lowest that it found, except that one with a spread carrier has to be 0.7 eV lower to count, and one with a carrier trapped elsewhere 0.5 eV. Charges that weren't tried can be lower, as the film itself can trap further carriers. A bond is any contact within 0.45 Å of the covalent radii's sum that no third atom bridges at over 80°. Formation energies have the Fermi level at the method's own valence edge, and exchange atoms with bcc Nb and ω-Ti. They leave out what the glass itself gained, where undoing the defect shows a gain. If the Nb held all the change, its formal valence would be the charge plus 4. An atom's spin or share is that in its Voronoi cell.", "charges_tried": ["+1", "0", "−1"], "site": "3 of 6", "place_angstrom": [8.69, 4.97, 8.52], "bonds_of_the_Ti_that_was_there_in_r2scan": "O at 1.75, O at 1.86, O at 1.89, O at 1.97, O at 2.05 Å", "the_host_cells_atoms_by_number_of_bonds_in_r2scan": {"O": {"2": 15, "3": 51, "4": 6}, "Ti": {"5": 11, "6": 23, "7": 2}}, "structure_before_relaxing_made_from_the_r2scan_host": {"lattice_angstrom": [[10.487, 0.106, 0.014], [0.114, 10.981, 0.241], [0.017, 0.239, 10.713]], "positions_angstrom": {"O1": [6.76, 10.45, 10.22], "O2": [5.53, 4.83, 2.28], "O3": [4.77, 5.55, 10.15], "O4": [4.25, 8.07, 8.54], "O5": [6.57, 1.28, 1.33], "O6": [2.35, 3.66, 6.35], "O7": [2.44, 10.53, 4.53], "O8": [7.01, 5.62, 9.1], "O9": [0.89, 9.74, 0.11], "O10": [2.96, 9.18, 2.09], "O11": [5.14, 6.14, 7.32], "O12": [2.54, 11.28, 7.85], "O13": [1.26, 11.02, 2.43], "O14": [10.51, 5.24, 1.99], "O15": [5.25, 8.4, 5.93], "O16": [8.03, 5.24, 6.68], "O17": [10.33, 3.77, 10.89], "O18": [1.51, 1.32, -0.18], "O19": [10.34, 4.93, 7.31], "O20": [3.52, 6.74, 1.22], "O21": [10.3, 7.32, 6.8], "O22": [0.78, 2.41, 7.95], "O23": [7.03, 9.34, 4.1], "O24": [3.74, 6.77, 4.85], "O25": [6.07, 3.58, 7.82], "O26": [4.7, 3.18, 0.64], "O27": [0.74, 2.7, 3.22], "O28": [9.84, 6.08, 9.46], "O29": [2.83, 9.12, 6.83], "O30": [0.33, 7.08, 0.6], "O31": [8.21, 10.33, 1.95], "O32": [8.21, 3.77, 2.57], "O33": [4.35, 1.87, 6.59], "O34": [9.52, 1.55, 1.7], "O35": [2.28, 6.34, 6.64], "O36": [9.49, 0.78, 10.05], "O37": [1.32, 7.17, 3.48], "O38": [3.7, 0.89, 0.93], "O39": [1.83, 5.41, 9.43], "O40": [3.73, 10.24, 10.18], "O41": [3.15, 4.97, 3.31], "O42": [10.23, 10.97, 6.58], "O43": [1.46, 1.49, 5.5], "O44": [0.58, 9.13, 5.17], "O45": [6.75, 1.93, 5.93], "O46": [3.51, 2.12, 3.72], "O47": [2.32, 4.02, 0.86], "O48": [6.95, 8.31, 8.52], "O49": [8.75, 9.08, 10.48], "O50": [0.47, 4.95, 4.96], "O51": [6.54, 6.06, 4.81], "O52": [5.69, 9.83, 1.75], "O53": [7.14, 3.56, 0.11], "O54": [5.52, 7.39, 3.0], "O55": [8.14, 7.61, 2.1], "O56": [1.34, 7.93, 8.83], "O57": [5.59, 1.83, 9.49], "O58": [9.43, 2.62, 5.8], "O59": [5.1, 4.12, 5.14], "O60": [5.49, 11.17, 4.68], "O61": [5.88, 7.73, 0.26], "O62": [5.42, 10.62, 7.65], "O63": [3.34, 3.02, 9.01], "O64": [6.24, 2.22, 3.41], "O65": [7.73, 0.83, 7.91], "O66": [9.6, 9.26, 8.29], "O67": [8.37, 7.79, 5.57], "O68": [8.86, 3.25, 8.81], "O69": [8.22, 0.63, 4.18], "O70": [10.38, 9.05, 2.5], "O71": [9.11, 6.4, 3.88], "O72": [7.87, 10.01, 6.6], "Ti73": [10.1, 7.09, 2.41], "Ti74": [6.88, 0.27, 3.06], "Ti75": [0.61, 5.41, 10.81], "Ti76": [2.98, 2.71, 10.76], "Ti77": [8.49, 1.1, 5.98], "Ti78": [5.48, 0.38, 0.22], "Ti79": [4.95, 5.67, 3.89], "Ti80": [7.42, 7.51, 3.91], "Ti81": [9.43, 6.11, 5.74], "Ti82": [3.8, 7.49, 6.71], "Ti83": [4.58, 8.16, 1.65], "Ti84": [1.9, 1.37, 3.67], "Ti85": [1.07, 6.27, 8.04], "Ti86": [3.83, 9.94, 8.34], "Ti87": [7.85, 9.9, 8.75], "Ti88": [0.51, 3.39, 6.18], "Ti89": [2.47, 10.56, 0.81], "Ti90": [1.44, 9.22, 3.44], "Ti91": [6.04, 1.59, 7.64], "Ti92": [1.59, 10.61, 6.23], "Ti93": [5.01, 2.14, 4.78], "Ti94": [0.11, 8.61, 9.93], "Ti95": [6.15, 4.94, 6.49], "Ti96": [5.8, 7.1, 9.22], "Ti97": [2.7, 2.28, 7.46], "Ti98": [3.92, 4.97, 1.14], "Ti99": [9.79, -0.08, 1.13], "Ti100": [6.17, 9.84, 5.77], "Ti101": [9.58, 9.05, 6.4], "Ti102": [9.91, 3.35, 2.09], "Ti103": [5.78, 3.96, 9.72], "Ti104": [6.61, 3.27, 1.87], "Ti105": [2.11, 5.84, 4.5], "Ti106": [7.34, 8.94, 0.95], "Ti107": [10.29, 2.3, 9.58], "Nb108": [8.69, 4.97, 8.52]}}, "gap_in_hse06_ev": 4.27, "gap_in_r2scan_ev": 3.01, "levels": [{"charges": "+1/0", "above_valence_edge_in_hse06_ev": 3.99, "below_conduction_edge_in_hse06_ev": 0.28, "above_valence_edge_in_r2scan_ev": 2.92}, {"charges": "0/−1", "above_valence_edge_in_hse06_ev": 3.35, "below_conduction_edge_in_hse06_ev": 0.92, "above_valence_edge_in_r2scan_ev": 2.96, "notes_on_hse06": ["Here a carrier lies mainly on the film's atoms beyond the defect's first neighbours at charge −1, in a trap that the film has anyway or that the defect made."]}, {"charges": "+1/−1", "above_valence_edge_in_hse06_ev": 3.67, "below_conduction_edge_in_hse06_ev": 0.6, "above_valence_edge_in_r2scan_ev": 2.94, "notes_on_hse06": ["Here a carrier lies mainly on the film's atoms beyond the defect's first neighbours at charge −1, in a trap that the film has anyway or that the defect made."]}], "vertical_levels": [{"from_charge": "0", "to_charge": "+1", "above_valence_edge_in_hse06_ev": 2.92, "below_conduction_edge_in_hse06_ev": 1.35}], "states_in_hse06": [{"charge": "+1", "unpaired_electrons": 0, "lowest_of_the_charges_tried_at_fermi_levels": "below 3.67 eV", "formation_energy_in_r2scan_ev": -1.24, "correction_included_in_hse06_ev": 0.12, "bonds_of_the_added_Nb": "O at 1.77, O at 1.86, O at 1.93, O at 2.02, O at 2.03 Å", "unpaired_electrons_tried_in_either_method": [0], "starts": {"HSE06": 3, "r²SCAN": 6}, "largest_force_ev_per_angstrom": 0.027, "relaxed_positions_of_atoms_that_moved_over_0.15_angstrom": {"O6": [2.11, 3.63, 6.39], "O18": [1.51, 1.31, 0.01], "O22": [0.79, 2.16, 8.22], "O27": [0.63, 2.75, 3.6], "O34": [9.64, 1.58, 1.81], "O50": [0.45, 5.06, 4.86], "Ti88": [0.52, 3.28, 5.54], "Ti97": [2.51, 2.24, 7.47], "Ti107": [10.34, 2.22, 9.74]}}, {"charge": "0", "unpaired_electrons": 1, "carriers": "on or beside the defect", "formation_energy_in_r2scan_ev": 1.68, "bonds_of_the_added_Nb": "O at 1.84, O at 1.98, O at 2.04, O at 2.11, O at 2.13, O at 2.38 Å", "atoms_with_most_spin": [{"atom": "Nb108", "spin": 0.66}, {"atom": "Ti96", "spin": 0.12, "from_the_added_atom_angstrom": 3.7, "bonds": "O at 1.77, O at 1.81, O at 2.01, O at 2.07, O at 2.19, O at 2.21 Å"}], "other_minima": [{"uncorrected_energy_over_this_in_hse06_ev": -0.36, "unpaired_electrons": 1, "carriers": "some trapped elsewhere in the film"}, {"uncorrected_energy_over_this_in_hse06_ev": -0.31, "unpaired_electrons": 1, "carriers": "some trapped elsewhere in the film"}], "unpaired_electrons_tried_in_either_method": [1], "starts": {"HSE06": 4, "r²SCAN": 10}, "largest_force_ev_per_angstrom": 0.024, "relaxed_positions_of_atoms_that_moved_over_0.15_angstrom": {"O8": [7.33, 6.03, 9.3], "O11": [5.34, 6.18, 7.36], "O13": [1.16, 10.96, 2.34], "O16": [8.1, 5.23, 6.85], "O17": [10.2, 4.09, 10.58], "O19": [10.44, 4.95, 7.51], "O20": [3.59, 6.67, 1.35], "O27": [0.65, 2.58, 2.93], "O28": [10.07, 6.48, 9.45], "O29": [2.92, 9.14, 6.69], "O30": [0.52, 7.1, 0.72], "O32": [8.21, 3.59, 2.37], "O34": [9.7, 1.65, 0.96], "O36": [9.49, 0.5, 9.77], "O39": [1.99, 5.58, 9.47], "O41": [3.11, 4.9, 3.54], "O43": [1.3, 1.47, 5.34], "O48": [6.93, 8.56, 8.56], "O53": [7.02, 3.57, -0.03], "O56": [1.44, 8.08, 8.78], "O68": [8.8, 3.04, 8.81], "Ti75": [0.76, 5.55, 10.82], "Ti85": [1.19, 6.38, 8.08], "Ti87": [7.97, 10.01, 8.83], "Ti88": [0.47, 3.38, 6.37], "Ti94": [0.1, 8.42, 9.9], "Ti96": [5.98, 7.17, 9.21], "Ti98": [3.99, 4.97, 0.98], "Ti99": [9.83, -0.21, 0.96], "Ti102": [9.9, 3.37, 1.83], "Ti103": [5.6, 3.75, 9.7], "Ti107": [10.17, 2.12, 9.68], "Nb108": [8.84, 4.87, 8.79]}}, {"charge": "−1", "unpaired_electrons": 2, "carriers": "some trapped elsewhere in the film", "lowest_of_the_charges_tried_at_fermi_levels": "above 3.67 eV", "formation_energy_in_r2scan_ev": 4.64, "correction_included_in_hse06_ev": -0.01, "bonds_of_the_added_Nb": "O at 1.83, O at 1.85, O at 2.02, O at 2.02, O at 2.14, O at 2.21 Å", "atoms_with_most_spin": [{"atom": "Ti73", "spin": 0.85, "from_the_added_atom_angstrom": 5.1, "bonds": "O at 1.96, O at 1.98, O at 2.06, O at 2.09, O at 2.13, O at 2.14 Å"}, {"atom": "Ti99", "spin": 0.8, "from_the_added_atom_angstrom": 5.9, "bonds": "O at 2.00, O at 2.06, O at 2.09, O at 2.12, O at 2.15, O at 2.21, O at 2.25 Å"}], "other_minima": [{"uncorrected_energy_over_this_in_hse06_ev": 0.32, "unpaired_electrons": 2}, {"uncorrected_energy_over_this_in_hse06_ev": 0.51, "unpaired_electrons": 0}], "unpaired_electrons_tried_in_either_method": [0, 2], "starts": {"HSE06": 8, "r²SCAN": 16}, "largest_force_ev_per_angstrom": 0.019, "relaxed_positions_of_atoms_that_moved_over_0.15_angstrom": {"O8": [7.31, 5.82, 9.22], "O9": [1.03, 9.65, -0.02], "O11": [5.34, 6.19, 7.37], "O14": [10.42, 5.16, 1.85], "O15": [5.4, 8.39, 5.95], "O16": [8.1, 5.23, 6.84], "O17": [10.14, 4.14, 10.45], "O18": [1.5, 1.34, -0.35], "O19": [10.4, 4.94, 7.48], "O27": [0.62, 2.54, 2.87], "O28": [10.04, 6.46, 9.44], "O30": [0.7, 7.06, 0.65], "O32": [8.21, 3.5, 2.36], "O34": [9.67, 1.67, 0.8], "O36": [9.45, 0.47, 9.56], "O39": [1.96, 5.48, 9.37], "O40": [3.86, 10.34, 10.13], "O41": [3.12, 4.94, 3.5], "O43": [1.29, 1.48, 5.33], "O48": [7.08, 8.5, 8.68], "O49": [8.98, 9.19, 10.72], "O53": [7.04, 3.51, 0.0], "O56": [1.49, 8.02, 8.75], "O68": [8.79, 3.11, 8.74], "Ti75": [0.81, 5.53, 10.81], "Ti87": [8.14, 10.2, 8.89], "Ti94": [0.21, 8.41, 9.91], "Ti96": [6.0, 7.29, 9.21], "Ti98": [4.02, 4.98, 1.0], "Ti99": [9.83, -0.39, 0.86], "Ti102": [9.86, 3.31, 1.75], "Ti103": [5.64, 3.79, 9.7], "Ti104": [6.5, 3.16, 1.79], "Ti107": [10.14, 2.1, 9.65], "Nb108": [8.88, 4.93, 8.81]}}]}